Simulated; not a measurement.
{"material": "Ni(001) on SiO₂(101) (α-cristobalite structure)", "family": "metal films on oxides and halides", "design": {"metal": "Ni(001)", "substrate": "cristobalite-SiO2(101)"}, "interface": "Ni(001) on SiO₂(101) (α-cristobalite structure)", "metal_structure": "fcc", "model": "A clean film on a clean face, at 0 K. It is strained to a common cell with at least six of its atoms to a layer, and never to a smaller one or a multiple of that, even where the two lattices match, so it usually meets the face at many different sites. The work of adhesion is the work to part them, or twice the metal's surface energy if that is less. The contact angle follows from it by the Young–Dupré equation.", "method": "r²SCAN+rVV10 with PAW, in the DFT code. The learned potential PET-MAD searched for the face's reconstruction and the film's placing, and DFT relaxed the lowest that it found, with the ceramic's lower half held and the film's outer layers rigid. There is no dipole correction. The search had left different reconstructions on the slab's top and its underside, and the film was laid on each. The first is the top's, and the second is the underside's, copied to the top. The work is counted from the more stable interface, which is the second, to the lower of the two bare slabs and of the two free films. The structures, the distances and the work before the sides relax are that interface's. The ceramic's surface energy is that of a slab with the lower of those two reconstructions on both sides, by r²SCAN+rVV10, with its own PAW datasets and a smooth cutoff centred on 540 eV. Each material's crystal, the ceramic's surface energy and the metal's were calculated once beforehand, and aren't among this design's timed runs. The crystals are from the DFT code, and a surface energy whose method isn't given above is from the DFT code.", "check_against_measurements": {"summary": "The work of adhesion was compared with published wetting, mostly read at second hand (Harding 1970, Ogino 1973, Li 1992, Gladkikh 2015, and others). Nearly all is of liquid drops, whose works were divided by 0.78, the median ratio of the liquids' measured tensions to the calculated surface energies. On 46 pairs, changes were 0.73 J/m² off, against 0.84 for predicting none, but changes of substrate alone were no better than predicting none, and Fe, Co and Ni on silica came out about 1 J/m² too low. So the least change is supported only for a change of metal. A single contact angle, fitted to all pairs, does better, at 0.60. Pairs that reacted in the laboratory were left out, though some are allowed here, such as Ti on MgO. The angle was not scored, and the height and the barrier are unchecked. Three pairs that were found later, on Y₂O₃ and BaTiO₃, were missed by 0.4 to 0.6 J/m², and leave those figures nearly as they are. Only 16 of the listed crystals were compared, so the rest are unchecked, as are films of Sb, Bi and compounds.", "properties": {"work of adhesion": {"bar": "missed, with an error in a change of 0.73 J/m² where at most 0.45 was allowed, and 73% of signs right where 80% were needed", "least_change_taken_as_resolved": "0.8 J/m²"}}, "failed": {"a work of adhesion's change between two substrates": "an error in a change of 0.68 J/m², against a bar of 0.45 and 0.60 for predicting no change"}}, "warnings": ["The pair was screened for reactions by a potential with no spin, which can miss this metal's."], "caution": "Some of these results are doubtful; see the notes after them.", "work_of_adhesion_J_per_m2": null, "work_to_part_J_per_m2": null, "work_to_part_before_sides_relax_J_per_m2": null, "work_to_part_by_PET_MAD_J_per_m2": null, "given_back_as_sides_relax_J_per_m2": null, "contact_angle_degrees": null, "metal_surface_energy_J_per_m2": 2.91, "ceramic_surface_energy_mean_of_both_faces_J_per_m2": 0.78, "first_layer_above_highest_ceramic_atom_angstrom": null, "first_layer_to_nearest_ceramic_atom": null, "in_the_top_angstrom_of_a_cell_of_the_bare_face": "1 O, for the reconstruction under the film", "area_angstrom2": 81.6, "film_principal_strains": [-0.0011, -0.0283], "angle_as_laid_between_film_shortest_in_plane_bond_and_face_shortest_repeat_degrees": 0.0, "k_mesh": [5, 2, 1], "electron_barrier_with_HSE06_edges_eV": null, "ceramic_HSE06_gap_on_its_mesh_eV": 7.63, "barrier_range_over_the_middle_atoms_eV": null, "barrier_definition": "The bulk's HSE06 conduction edge, lined up on the electrostatic potential at the slab's middle atoms, less the slab's r²SCAN+rVV10 Fermi level. The range is the span of those atoms' line-ups. That span is between single sites of a thin, relaxed slab, and isn't the mean's error. In 173 test designs the innermost atoms alone moved the mean by at most about 0.25 eV.", "crystals": ["SiO₂ is indexed in P41212, with a = 4.897 Å, c = 6.746 Å, as DFT relaxed it. It started from the Crystallography Open Database's entry 9009686, which PET-MAD relaxed first."], "structure_relaxed_by_PET_MAD": {"cell_angstrom": [[0.0, 4.897, 0.0], [-16.672, 0.0, 0.0], [0.0, 0.0, 33.835]], "elements": ["O", "O", "O", "O", "Si", "Si", "O", "O", "Si", "Si", "O", "O", "O", "O", "Si", "Si", "O", "O", "Si", "Si", "O", "O", "O", "O", "O", "O", "O", "O", "Si", "Si", "O", "O", "Si", "Si", "O", "O", "O", "O", "Si", "Si", "O", "O", "Si", "Si", "O", "O", "O", "O", "O", "O", "O", "O", "Si", "Si", "O", "O", "Si", "Si", "O", "O", "O", "O", "Si", "Si", "O", "O", "Si", "Si", "O", "O", "O", "O", "O", "O", "O", "O", "Si", "Si", "O", "O", "Si", "Si", "O", "O", "O", "O", "Si", "Si", "O", "O", "Si", "Si", "O", "O", "O", "O", "Ni", "Ni", "Ni", "Ni", "Ni", "Ni", "Ni", "Ni", "Ni", "Ni", "Ni", "Ni", "Ni", "Ni", "Ni", "Ni", "Ni", "Ni", "Ni", "Ni", "Ni", "Ni", "Ni", "Ni", "Ni", "Ni", "Ni", "Ni", "Ni", "Ni", "Ni", "Ni", "Ni", "Ni", "Ni", "Ni", "Ni", "Ni", "Ni", "Ni", "Ni", "Ni", "Ni", "Ni", "Ni", "Ni", "Ni", "Ni", "Ni", "Ni", "Ni", "Ni", "Ni", "Ni", "Ni", "Ni"], "positions_angstrom": [[-5.527, 2.805, 5.5], [-13.863, 2.805, 5.5], [-16.076, 1.498, 6.55], [-7.74, 1.498, 6.55], [-0.417, 0.959, 7.697], [-8.752, 0.959, 7.697], [-0.844, 4.324, 7.425], [-9.18, 4.324, 7.425], [-4.929, 3.761, 6.72], [-13.265, 3.761, 6.72], [-5.401, 0.38, 6.678], [-13.737, 0.38, 6.678], [-5.673, 2.808, 7.857], [-14.009, 2.808, 7.857], [-6.161, 1.785, 6.639], [-14.497, 1.785, 6.639], [-1.748, 1.863, 7.692], [-10.084, 1.863, 7.692], [-2.122, 3.423, 7.845], [-10.458, 3.423, 7.845], [-3.333, 3.756, 6.838], [-11.669, 3.756, 6.838], [-7.99, 1.087, 9.103], [-16.326, 1.087, 9.103], [-2.543, 3.732, 9.364], [-10.878, 3.732, 9.364], [-5.753, 1.016, 10.438], [-14.089, 1.016, 10.438], [-7.338, 0.741, 10.53], [-15.674, 0.741, 10.53], [-7.6, 4.087, 10.88], [-15.935, 4.087, 10.88], [-2.906, 3.867, 10.928], [-11.242, 3.867, 10.928], [-3.278, 0.513, 11.217], [-11.613, 0.513, 11.217], [-4.184, 2.96, 11.312], [-12.52, 2.96, 11.312], [-4.594, 1.408, 11.488], [-12.93, 1.408, 11.488], [-8.035, 1.65, 11.67], [-16.37, 1.65, 11.67], [-0.061, 3.191, 11.965], [-8.396, 3.191, 11.965], [-1.648, 3.438, 11.833], [-9.984, 3.438, 11.833], [-5.113, 1.148, 13.007], [-13.472, 1.147, 12.995], [-7.95, 3.571, 13.472], [-16.31, 3.586, 13.476], [-3.09, 0.996, 14.709], [-11.419, 0.989, 14.644], [-4.672, 0.766, 14.501], [-13.004, 0.749, 14.474], [-5.014, 4.116, 14.818], [-13.345, 4.095, 14.775], [-0.173, 3.855, 14.968], [-8.493, 3.854, 14.957], [-0.563, 0.507, 15.196], [-8.888, 0.51, 15.142], [-1.474, 2.964, 15.328], [-9.804, 2.965, 15.295], [-1.828, 1.416, 15.603], [-10.159, 1.413, 15.54], [-5.484, 1.656, 15.584], [-13.804, 1.634, 15.57], [-5.739, 3.206, 15.932], [-14.074, 3.188, 15.89], [-7.32, 3.493, 16.008], [-15.651, 3.472, 15.987], [-2.154, 1.267, 17.191], [-10.497, 1.239, 17.119], [-5.124, 3.529, 17.397], [-13.465, 3.537, 17.347], [-1.431, 1.24, 19.748], [-9.865, 1.244, 19.692], [-2.634, 0.967, 18.687], [-11.003, 0.903, 18.593], [-3.058, 4.322, 18.863], [-11.34, 4.232, 18.747], [-6.996, 4.143, 19.907], [-15.223, 4.168, 19.872], [-7.498, 0.293, 18.732], [-15.778, 0.312, 18.715], [-7.772, 2.751, 19.918], [-16.034, 2.793, 19.909], [-8.283, 1.252, 19.821], [-16.512, 1.28, 19.833], [-3.905, 1.884, 19.093], [-12.3, 1.794, 18.973], [-4.371, 3.4, 18.801], [-12.678, 3.342, 18.72], [-5.42, 3.891, 19.959], [-13.655, 3.875, 19.913], [-7.694, 0.268, 21.056], [-15.802, 0.327, 21.043], [-20.132, 2.734, 23.15], [-17.759, 2.735, 23.16], [-15.373, 2.756, 23.162], [-12.988, 2.733, 23.135], [-10.612, 2.739, 23.138], [-8.227, 2.727, 23.154], [-22.508, 2.737, 23.163], [-20.131, 5.183, 23.154], [-17.797, 5.182, 23.161], [-15.384, 5.212, 22.995], [-12.969, 5.184, 23.143], [-10.624, 5.184, 23.137], [-8.213, 5.17, 22.994], [-22.467, 5.188, 23.168], [-21.324, 3.959, 24.857], [-18.947, 3.957, 24.857], [-16.56, 3.976, 24.833], [-14.192, 3.979, 24.821], [-11.8, 3.958, 24.847], [-9.408, 3.971, 24.82], [-7.041, 3.967, 24.834], [-21.323, 1.515, 24.858], [-18.945, 1.512, 24.856], [-16.56, 1.508, 24.835], [-14.193, 1.504, 24.82], [-11.8, 1.515, 24.847], [-9.407, 1.495, 24.818], [-7.041, 1.502, 24.832], [-20.137, 2.736, 26.602], [-17.755, 2.736, 26.602], [-15.373, 2.736, 26.602], [-12.992, 2.736, 26.602], [-10.61, 2.736, 26.602], [-8.228, 2.736, 26.602], [-22.518, 2.736, 26.602], [-20.137, 5.185, 26.602], [-17.755, 5.185, 26.602], [-15.373, 5.185, 26.602], [-12.992, 5.185, 26.602], [-10.61, 5.185, 26.602], [-8.228, 5.185, 26.602], [-22.518, 5.185, 26.602], [-21.328, 3.961, 28.335], [-18.946, 3.961, 28.335], [-16.564, 3.961, 28.335], [-14.182, 3.961, 28.335], [-11.801, 3.961, 28.335], [-9.419, 3.961, 28.335], [-7.038, 3.961, 28.335], [-21.328, 1.512, 28.335], [-18.946, 1.512, 28.335], [-16.564, 1.512, 28.335], [-14.182, 1.512, 28.335], [-11.801, 1.512, 28.335], [-9.419, 1.512, 28.335], [-7.038, 1.512, 28.335]]}, "structure_relaxed_by_DFT": {"cell_angstrom": [[0.0, 4.897, 0.0], [-16.672, 0.0, 0.0], [0.0, 0.0, 33.835]], "elements": ["O", "O", "O", "O", "Si", "Si", "O", "O", "Si", "Si", "O", "O", "O", "O", "Si", "Si", "O", "O", "Si", "Si", "O", "O", "O", "O", "O", "O", "O", "O", "Si", "Si", "O", "O", "Si", "Si", "O", "O", "O", "O", "Si", "Si", "O", "O", "Si", "Si", "O", "O", "O", "O", "O", "O", "O", "O", "Si", "Si", "O", "O", "Si", "Si", "O", "O", "O", "O", "Si", "Si", "O", "O", "Si", "Si", "O", "O", "O", "O", "O", "O", "O", "O", "Si", "Si", "O", "O", "Si", "Si", "O", "O", "O", "O", "Si", "Si", "O", "O", "Si", "Si", "O", "O", "O", "O", "Ni", "Ni", "Ni", "Ni", "Ni", "Ni", "Ni", "Ni", "Ni", "Ni", "Ni", "Ni", "Ni", "Ni", "Ni", "Ni", "Ni", "Ni", "Ni", "Ni", "Ni", "Ni", "Ni", "Ni", "Ni", "Ni", "Ni", "Ni", "Ni", "Ni", "Ni", "Ni", "Ni", "Ni", "Ni", "Ni", "Ni", "Ni", "Ni", "Ni", "Ni", "Ni", "Ni", "Ni", "Ni", "Ni", "Ni", "Ni", "Ni", "Ni", "Ni", "Ni", "Ni", "Ni", "Ni", "Ni"], "positions_angstrom": [[-5.527, 2.805, 5.5], [-13.863, 2.805, 5.5], [-16.076, 1.498, 6.55], [-7.74, 1.498, 6.55], [-0.417, 0.959, 7.697], [-8.752, 0.959, 7.697], [-0.844, 4.324, 7.425], [-9.18, 4.324, 7.425], [-4.929, 3.761, 6.72], [-13.265, 3.761, 6.72], [-5.401, 0.38, 6.678], [-13.737, 0.38, 6.678], [-5.673, 2.808, 7.857], [-14.009, 2.808, 7.857], [-6.161, 1.785, 6.639], [-14.497, 1.785, 6.639], [-1.748, 1.863, 7.692], [-10.084, 1.863, 7.692], [-2.122, 3.423, 7.845], [-10.458, 3.423, 7.845], [-3.333, 3.756, 6.838], [-11.669, 3.756, 6.838], [-7.99, 1.087, 9.103], [-16.326, 1.087, 9.103], [-2.543, 3.732, 9.364], [-10.878, 3.732, 9.364], [-5.753, 1.016, 10.438], [-14.089, 1.016, 10.438], [-7.338, 0.741, 10.53], [-15.674, 0.741, 10.53], [-7.6, 4.087, 10.88], [-15.935, 4.087, 10.88], [-2.906, 3.867, 10.928], [-11.242, 3.867, 10.928], [-3.278, 0.513, 11.217], [-11.613, 0.513, 11.217], [-4.184, 2.96, 11.312], [-12.52, 2.96, 11.312], [-4.594, 1.408, 11.488], [-12.93, 1.408, 11.488], [-8.035, 1.65, 11.67], [-16.37, 1.65, 11.67], [-0.061, 3.191, 11.965], [-8.396, 3.191, 11.965], [-1.648, 3.438, 11.833], [-9.984, 3.438, 11.833], [-5.137, 1.139, 12.989], [-13.488, 1.14, 12.981], [-7.95, 3.57, 13.465], [-16.299, 3.581, 13.466], [-3.088, 1.003, 14.632], [-11.419, 1.0, 14.589], [-4.674, 0.753, 14.483], [-13.008, 0.744, 14.465], [-5.01, 4.099, 14.784], [-13.342, 4.087, 14.754], [-0.165, 3.851, 14.966], [-8.494, 3.849, 14.96], [-0.569, 0.504, 15.158], [-8.899, 0.504, 15.125], [-1.468, 2.957, 15.302], [-9.802, 2.955, 15.286], [-1.841, 1.408, 15.568], [-10.175, 1.403, 15.529], [-5.484, 1.642, 15.56], [-13.808, 1.63, 15.551], [-5.727, 3.196, 15.919], [-14.06, 3.186, 15.892], [-7.31, 3.488, 15.992], [-15.64, 3.477, 15.979], [-2.211, 1.242, 17.126], [-10.556, 1.213, 17.08], [-5.088, 3.519, 17.357], [-13.418, 3.529, 17.322], [-1.427, 1.266, 19.652], [-9.82, 1.275, 19.616], [-2.644, 0.94, 18.648], [-11.002, 0.9, 18.593], [-3.017, 4.278, 18.798], [-11.322, 4.225, 18.744], [-6.961, 4.179, 19.854], [-15.235, 4.202, 19.814], [-7.452, 0.328, 18.666], [-15.762, 0.35, 18.642], [-7.74, 2.791, 19.773], [-16.045, 2.828, 19.754], [-8.236, 1.286, 19.759], [-16.509, 1.311, 19.762], [-3.928, 1.843, 19.042], [-12.302, 1.789, 18.967], [-4.349, 3.377, 18.779], [-12.667, 3.341, 18.73], [-5.384, 3.916, 19.907], [-13.668, 3.903, 19.873], [-7.652, 0.305, 20.99], [-15.838, 0.352, 20.971], [-20.134, 2.741, 23.116], [-17.756, 2.74, 23.132], [-15.368, 2.764, 23.154], [-12.991, 2.739, 23.116], [-10.609, 2.743, 23.113], [-8.232, 2.736, 23.15], [-22.515, 2.748, 23.137], [-20.134, 5.19, 23.119], [-17.794, 5.189, 23.134], [-15.365, 5.213, 22.969], [-12.98, 5.188, 23.117], [-10.62, 5.193, 23.112], [-8.241, 5.183, 22.968], [-22.474, 5.197, 23.138], [-21.324, 3.968, 24.835], [-18.948, 3.965, 24.835], [-16.562, 3.98, 24.811], [-14.187, 3.982, 24.812], [-11.798, 3.964, 24.827], [-9.412, 3.978, 24.81], [-7.038, 3.975, 24.809], [-21.322, 1.52, 24.836], [-18.945, 1.518, 24.835], [-16.562, 1.515, 24.81], [-14.187, 1.51, 24.81], [-11.8, 1.52, 24.827], [-9.412, 1.506, 24.811], [-7.039, 1.512, 24.81], [-20.135, 2.743, 26.612], [-17.754, 2.743, 26.612], [-15.372, 2.743, 26.612], [-12.99, 2.743, 26.612], [-10.609, 2.743, 26.612], [-8.227, 2.743, 26.612], [-22.517, 2.743, 26.612], [-20.135, 5.191, 26.612], [-17.754, 5.191, 26.612], [-15.372, 5.191, 26.612], [-12.99, 5.191, 26.612], [-10.609, 5.191, 26.612], [-8.227, 5.191, 26.612], [-22.517, 5.191, 26.612], [-21.326, 3.967, 28.345], [-18.945, 3.967, 28.345], [-16.563, 3.967, 28.345], [-14.181, 3.967, 28.345], [-11.8, 3.967, 28.345], [-9.418, 3.967, 28.345], [-7.036, 3.967, 28.345], [-21.326, 1.519, 28.345], [-18.945, 1.519, 28.345], [-16.563, 1.519, 28.345], [-14.181, 1.519, 28.345], [-11.8, 1.519, 28.345], [-9.418, 1.519, 28.345], [-7.036, 1.519, 28.345]]}, "notes_on_the_results": {"warnings": ["The face's reconstructions come from short searches, so the film or the bare face may prefer yet another."], "why_null": "Values of work_of_adhesion_J_per_m2, work_to_part_J_per_m2, work_to_part_before_sides_relax_J_per_m2, work_to_part_by_PET_MAD_J_per_m2, given_back_as_sides_relax_J_per_m2, contact_angle_degrees, first_layer_above_highest_ceramic_atom_angstrom, first_layer_to_nearest_ceramic_atom, electron_barrier_with_HSE06_edges_eV and barrier_range_over_the_middle_atoms_eV that aren't known to be sound are left out."}, "run_times": ["search of a film's placings with PET-MAD (152 atoms): 106 s on 16 vCPUs (AMD EPYC).", "r²SCAN+rVV10 relaxation of a slab (152 atoms): 708 s on 60 vCPUs (AMD EPYC).", "r²SCAN+rVV10 relaxation of a slab, 4 runs (56 to 96 atoms): 156 to 904 s each on 16 vCPUs (AMD EPYC, Intel Xeon).", "r²SCAN+rVV10 single point of a bare slab, 2 runs (96 atoms): 98 to 133 s each on 16 vCPUs (Intel Xeon).", "r²SCAN+rVV10 single point of a bare film, with spin, in the DFT code, 2 runs (56 atoms): 131 to 231 s each on 16 vCPUs (Intel Xeon).", "r²SCAN+rVV10 single point of a joined cell, with spin, in the DFT code, 2 runs (152 atoms): 218 to 242 s each on 32 vCPUs (AMD EPYC).", "r²SCAN+rVV10 single point of a crystal (12 atoms): 40 s on 16 vCPUs (Intel Xeon).", "HSE06 single point of a crystal (12 atoms): 16 s on 16 vCPUs (Intel Xeon).", "search of a film's placings with PET-MAD (152 atoms): 111 s on 16 vCPUs (Intel Xeon).", "r²SCAN+rVV10 relaxation of a joined cell, with spin, in the DFT code (152 atoms): 724 s on 32 vCPUs (AMD EPYC).", "r²SCAN+rVV10 relaxation of a bare slab, 2 runs (96 atoms): 103 to 270 s each on 16 vCPUs (Intel Xeon).", "r²SCAN+rVV10 relaxation of a bare film, with spin, in the DFT code, 2 runs (56 atoms): 790 to 1,113 s each on 16 vCPUs (Intel Xeon)."]}